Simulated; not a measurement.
{"formula": "Sn3GeO5", "space_group": "P2_1", "property": "surface energy and band edges", "of": {"face": "(0 0 1)", "termination": "half a plane of Sn, with Sn at 0.33 Å beneath it as cut"}, "method": {"name": "r²SCAN on a slab, with HSE06 for the band edges that are marked so", "program": "dft", "known_error": "In our tests on ten faces, ionisation energies were on average 0.4 eV off in HSE06 and 0.8 in r²SCAN, and up to 1.1 and 1.7 too low (MgO), and seven faces' affinities 0.3 and 0.4 eV off on average, and up to 0.9 and 1.2; the surface energy is untested."}, "notes": ["The cut leaves half of one plane on each side, and a face that ends in a whole plane can have very different values.", "The cut breaks 11.1 Sn–O (2.08 to 2.44 Å) bonds per nm², for the two new faces together.", "The slab is bare and stoichiometric. A learned potential (PET-OMat) chose its cut and starting positions, from which r²SCAN relaxed it, with its middle held. A reconstruction may have been missed.", "The values leave out spin–orbit coupling.", "The remaining notes are on the crystal's structure and ground state.", "The gap in r²SCAN is typically 20 to 30% too narrow, by our tests."], "caution": "Some of these results are doubtful; see the notes after them.", "values": {"surface_energy_J_per_m2": 0.37, "ionisation_energy_eV": 4.73, "electron_affinity_eV": 2.85, "ionisation_energy_hse06_eV": 4.96, "electron_affinity_hse06_eV": 2.63, "gap_at_face_eV": 1.88, "tensile_surface_stress_averaged_over_directions_N_per_m": 0.2, "outer_atoms_move_out_from_slab_middle_A": {"Sn": -0.26}}, "structure": {"cell": {"a": 5.392, "b": 10.031, "c": 5.498, "beta": 93.49}, "sites": [["Sn", "2a", 0.0002, 0, 0.0042], ["Sn", "2a", 0.0592, 0.7475, 0.5074], ["Sn", "2a", 0.4724, 0.2474, 0.0554], ["Ge", "2a", 0.4535, 0.0237, 0.5594], ["O", "2a", 0.1711, 0.6674, 0.8574], ["O", "2a", 0.2388, 0.5762, 0.3614], ["O", "2a", 0.2818, 0.0888, 0.799], ["O", "2a", 0.3212, 0.094, 0.2869], ["O", "2a", 0.4235, 0.8492, 0.5583]], "relaxed_in": "r²SCAN", "starting_structure": "a calculated one from the Open Quantum Materials Database", "slab": {"atoms": 54, "thickness_A": 16.5, "surface_cell": {"a": 5.39, "b": 10.03, "gamma": 90.0}}}, "ground_state": {"method": "r²SCAN", "program": "dft", "energy_above_hull_meV_per_atom": 90, "magnetic_order": "none"}, "notes_on_the_results": {"notes": ["Relaxing forms new Sn–O bonds of 2.17 Å in place of severed ones.", "It moves O atoms by up to 1.2 Å, so the values are of a face that has rearranged, and may no longer end as it was cut."]}, "run_times": {"this_property": ["The learned potential PET-OMat, first guess at the structure, which DFT may not use (18 atoms): 19 s on 4 vCPUs (Intel Xeon).", "The learned potential PET-OMat, screening and relaxations of candidate slabs, 2 runs (at most 128 atoms): 2.1 min (1 face) and 11 min (13 faces) on 16 vCPUs.", "r²SCAN relaxation in a fixed cell (54 atoms, 6 k-points, cell with vacuum, 6 steps): 4.7 min on 4 vCPUs (Intel Xeon Platinum 8124M).", "r²SCAN relaxation in a fixed cell, 3 runs (6 k-points, cell with vacuum): from 27 s (36 atoms, 6 steps) to 94 s (90 atoms, 7 steps) on 16 vCPUs (AMD EPYC), summing to 2.5 min.", "r²SCAN single point, 5 runs: from 21 s (18 atoms, 42 k-points) to 72 s (54 atoms, 6 k-points, cell with vacuum) on 4 vCPUs (AMD EPYC), summing to 3.7 min.", "r²SCAN single point, 3 runs (cell with vacuum): from 14 s (54 atoms, 4 k-points) to 48 s (90 atoms, 6 k-points) on 16 vCPUs (AMD EPYC), summing to 89 s.", "r²SCAN single point with band energies, 2 runs (cell with vacuum): 53 s (54 atoms, 8 k-points, bands at 18 k-points) and 1.9 min (90 atoms, 6 k-points, bands at 14 k-points) on 16 vCPUs (AMD EPYC).", "r²SCAN single point with band energies, 2 runs (18 atoms, bands at 1 k-point): 16 s (24 k-points) and 22 s (45 k-points) on 4 vCPUs (AMD EPYC).", "HSE06 single point with band energies (18 atoms, 45 k-points, bands at 7 k-points): 56 s on 16 vCPUs (AMD EPYC).", "HSE06 single point, 2 runs (cell with vacuum): 66 s (54 atoms, 4 k-points) and 81 s (36 atoms, 6 k-points) on 16 vCPUs (AMD EPYC).", "Together these used 6.8 vCPU-hours.", "These runs were for 2 cuts of its faces together."]}}